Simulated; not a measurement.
{"formula": "Cs2Ac2HfSe6", "space_group": "C2/m", "property": "relaxed structure and formation energy", "method": {"name": "r²SCAN+rVV10", "program": "dft", "known_error": "On compounds with a large volume per atom in our tests, it missed measured formation enthalpies by 0.06 eV per atom and volumes by 1.7% on average."}, "notes": ["A learned potential took the relaxation's first steps, and DFT finished it. No distortion of lower symmetry was looked for, except any that an order of spins or orbitals brings, so the crystal may be unstable against one.", "The values with spin–orbit coupling rest on a further run, with no atom moved. All the others leave it out.", "The hull is built from a list of measured and predicted phases of these elements, in the same method. Most of those were relaxed by a learned potential and then loosely by DFT, which in a few left the potential's cell as it was.", "In our tests the cohesive energies of 22 transition metals missed by 0.4 eV per atom on average, and a compound carries its elements' errors in proportion.", "A label such as Se1 counts that element's sites, in the structure's order.", "The formation energy is relative to bcc Cs, fcc Ac, hcp Hf and trigonal Se.", "Our list of phases has no other structure of this formula, so none was compared.", "Actinium has no stable isotope, so this crystal is radioactive.", "The gap in r²SCAN+rVV10 is typically 20 to 30% too narrow, by our tests.", "With spin–orbit coupling a gap in r²SCAN+rVV10 is usually too narrow, so it needn't be nearer the real one than the gap without."], "values": {"formation_energy_eV_per_atom": -1.905, "energy_above_hull_meV_per_atom": 65, "cohesive_energy_eV_per_atom": 4.83, "band_gap_eV": 2.35, "gap_is_direct": false, "least_direct_gap_eV": 2.4, "density_g_per_cm3": 5.54, "volume_Å3_per_atom": 37.41, "magnetic_order": "none", "formation_energy_with_spin_orbit_eV_per_atom": -1.902, "band_gap_with_spin_orbit_eV": 2.21, "least_direct_gap_with_spin_orbit_eV": 2.38, "dimensions_of_bonding": 3, "is_polar": false, "nearest_neighbours_Å": {"Hf–Se": 2.71, "Ac–Se": 3.09, "Cs–Se": 3.58}, "neighbours": {"Cs": "6 Se (2 at 3.58, 2 at 3.60 and 2 at 3.74 Å)", "Ac": "6 Se (4 at 3.09 and 2 at 3.10 Å) [AcSe₆ octahedron, angles 76 to 97°]", "Hf": "6 Se (2 at 2.71 and 4 at 2.72 Å) [HfSe₆ octahedron]", "Se1": "1 Hf at 2.71 Å, 2 Ac at 3.09 Å and 2 Cs at 3.58 Å", "Se2": "1 Hf at 2.72 Å, 2 Ac at 3.09 and 3.10 Å and 2 Cs at 3.60 and 3.74 Å"}, "lowest_mixture_of_other_formulas": [{"formula": "CsAcSe2", "space_group": "R-3m", "share_of_atoms": 0.364, "formation_energy_eV_per_atom": -2.103, "structure_is_from": "Alexandria"}, {"formula": "Ac2HfSe5", "space_group": "Pnma", "share_of_atoms": 0.364, "formation_energy_eV_per_atom": -2.096, "structure_is_by_analogy": true}, {"formula": "Cs2HfSe3", "space_group": "Cmcm", "share_of_atoms": 0.273, "formation_energy_eV_per_atom": -1.623, "structure_is_by_analogy": true}], "energy_above_that_mixture_meV_per_atom": 65}, "structure": {"cell": {"a": 7.583, "b": 12.907, "c": 8.809, "beta": 107.34}, "sites": [["Cs", "4g", 0, 0.1748, 0], ["Ac", "4h", 0, 0.334, 0.5], ["Hf", "2c", 0, 0, 0.5], ["Se", "4i", 0.2261, 0, 0.3131], ["Se", "8j", 0.214, 0.1478, 0.6878]], "relaxed_in": "r²SCAN+rVV10", "before_relaxation": {"source": "a calculated one from the Alexandria database", "space_group": "C2/m", "cell": {"a": 7.65, "b": 13.001, "c": 8.936, "beta": 106.91}, "sites": [["Cs", "4g", 0, 0.1723, 0], ["Ac", "4h", 0, 0.3339, 0.5], ["Hf", "2c", 0, 0, 0.5], ["Se", "4i", 0.228, 0, 0.3159], ["Se", "8j", 0.2119, 0.1484, 0.6847]]}}, "notes_on_the_results": {"notes": ["Through its 6 Se, Ac shares edges with 3 Ac and 3 Hf. Through its 6 Se, Hf shares edges with 6 Ac. That count leaves out Cs.", "No moments survive from a start with parallel spins.", "The band gap is indirect, from Γ to the zone-boundary point k = (0, 1, 0). The least direct gap lies at the zone-boundary point k = (0, 1, 0). Here k is in the reciprocal axes of the conventional cell."]}, "run_times": {"relaxation_and_ground_state": ["The learned potential PET-MAD, first guess at the structure, which DFT may not use (11 atoms): 12 s on 4 vCPUs (Intel Xeon).", "r²SCAN+rVV10 single point, 2 runs (11 atoms): 45 s (18 k-points) and 3.2 min (3×3×3 k-mesh, spin-polarised) on 4 vCPUs (Intel Xeon).", "r²SCAN+rVV10 relaxation, 2 runs (11 atoms): 53 s (100 k-points, 2 steps) and 2.0 min (3×3×3 k-mesh, 10 steps) on 16 vCPUs (Intel Xeon).", "r²SCAN+rVV10 single point with band energies (11 atoms, 3×3×3 k-mesh, bands at 77 k-points): 35 s on 16 vCPUs (Intel Xeon).", "r²SCAN+rVV10 single point with band energies (11 atoms, 3×3×3 k-mesh, bands at 10 k-points): 51 s on 4 vCPUs (Intel Xeon).", "r²SCAN+rVV10+SOC single point with band energies, 2 runs (11 atoms, 18 k-points): 99 s (bands at 9 k-points) and 15 min (with a search for the band edges over many further k-points) on 16 vCPUs (Intel Xeon).", "Together these used 5.6 vCPU-hours."]}}